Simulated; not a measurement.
{"formula": "Pd6Ag3Sb", "space_group": "P2_1/m", "property": "Bader charges", "method": {"name": "r²SCAN, with Bader's analysis of the density", "program": "our DFT code", "known_error": "In our tests on over 100 crystals, our DFT code's and VASP's mean charges of an element differed by 0.01 e in the median, and by about 0.3 e at most, in perchlorates, where our DFT code's match a calculation with all the electrons."}, "notes": ["Sites are numbered by element in the order of the structure's list, and are given only where an element's atoms differ by 0.05 e or more.", "A Bader charge is not an oxidation state: in a salt it's usually smaller, and in an alloy it also counts how the atoms share the space.", "Our own script averages the atoms' charges, and gives any maximum of the density on a bond between two like atoms of a non-metal or metalloid to those atoms.", "Electrons between the atoms, as in an electride, count as an atom's unless the density has a maximum there.", "The values leave out spin–orbit coupling."], "structure": {"cell": {"a": 8.746, "b": 4.099, "c": 9.103, "beta": 94.63}, "sites": [["Pd", "2e", 0.0454, 0.25, 0.402], ["Pd", "2e", 0.2586, 0.25, 0.0044], ["Pd", "2e", 0.3368, 0.25, 0.3128], ["Pd", "2e", 0.4544, 0.25, 0.5973], ["Pd", "2e", 0.6252, 0.25, 0.177], ["Pd", "2e", 0.8634, 0.25, 0.7932], ["Ag", "2e", 0.1605, 0.25, 0.7026], ["Ag", "2e", 0.7506, 0.25, 0.4914], ["Ag", "2e", 0.945, 0.25, 0.0995], ["Sb", "2e", 0.5812, 0.25, 0.8649]], "relaxed_in": "r²SCAN", "starting_structure": "a calculated one from the Alexandria database"}, "values": {"mean_charges_e": {"Pd": -0.17, "Ag": 0.11, "Sb": 0.7}, "charges_of_unlike_sites_e": {"Pd1": -0.13, "Pd2": -0.2, "Pd3": -0.15, "Pd4": -0.17, "Pd5": -0.21, "Pd6": -0.18}, "mean_basin_volumes_Å3": {"Pd": 16.3, "Ag": 16.0, "Sb": 16.7}}, "ground_state": {"method": "r²SCAN", "program": "our DFT code", "energy_above_hull_meV_per_atom": 18, "magnetic_order": "none"}, "run_times": {"this_property": ["Our DFT code, r²SCAN single point with Bader charges (20 atoms, 300 k-points): 55 s on 16 vCPUs (Intel Xeon)."]}}